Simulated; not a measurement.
{"formula": "Sr2ZnBiP", "space_group": "P2_1/m", "property": "point defect", "of": {"defect": "Fe on Zn's site"}, "method": {"name": "HSE06 supercell at one k-point, with the atoms held where r²SCAN+rVV10 left them after a search in PBEsol, and corrected for its size", "program": "VASP 6.6.1, with our DFT code for the band gap and the permittivities, and pydefect 0.10.1 for the correction", "known_error": "Twelve levels of V to Ni in five semiconductors, none an oxide or halide, lay 0.2 eV too near the valence band on average and up to 0.75."}, "notes": ["Charges from +2 to −2 were calculated, in a supercell of 50 atoms whose images lie 11.2 Å apart. There, at one mean-value k-point, away from Γ, VASP relaxed 25 defect structures with PBEsol, and then, with r²SCAN+rVV10, the best at each charge that the defect held. A relaxation stops, often at its first step in the second functional, once it is predicted to gain under 4 meV more in the first or 8 meV in the second, and that gain is counted. One that runs out of steps may have up to 50 meV left. The size correction (after Kumagai and Oba) uses a static permittivity of 13 to 20 by axis.", "Where Fe has a partly filled d or f shell, its levels are less sure, since its structures and spins come from semilocal functionals, and a hybrid too can misplace such a shell.", "An electron that might trap itself beside it wasn't sought. Only the nearest neighbours are listed, so longer bonds may be left out.", "The remaining notes are on the crystal's structure and ground state.", "Without spin–orbit coupling, the gap in r²SCAN+rVV10 of a compound of Pb, Bi or Po can be far wider than the real one, as it is in PbTe and Bi₂Te₃.", "With spin–orbit coupling a gap in r²SCAN+rVV10 is usually too narrow, so it needn't be nearer the real one than the gap without."], "caution": "Some of these results are doubtful; see the notes after them.", "structure": {"cell": {"a": 7.585, "b": 4.484, "c": 9.378, "beta": 106.74}, "sites": [["Sr", "2e", 0.1946, 0.25, 0.3932], ["Sr", "2e", 0.2259, 0.25, 0.9733], ["Zn", "2e", 0.5191, 0.25, 0.74], ["Bi", "2e", 0.6938, 0.25, 0.3014], ["P", "2e", 0.8286, 0.25, 0.8235]], "relaxed_in": "r²SCAN+rVV10", "starting_structure": "a calculated one from the Alexandria database"}, "values": {"host_band_gap_eV": 0.84, "stable_charges": [0, -1], "transition_levels": [{"charges": "0/-1", "above_valence_band_eV": 0.76, "below_conduction_band_eV": 0.08}]}, "ground_state": {"method": "r²SCAN+rVV10", "program": "our DFT code", "energy_above_hull_meV_per_atom": 3, "magnetic_order": "none"}, "notes_on_the_results": {"notes": ["VASP then ran HSE06 on two of the defect's structures and on the perfect cell, with the atoms held. Those are the states that were stable in r²SCAN or might become so, with any other spin that lay lowest in PBEsol but that neither of the two could hold, and the hybrid hasn't tested any other charge. The valence-band top is the perfect cell's highest level, moved by r²SCAN's step from its k-point to the true top, and the gap of 0.8 eV is HSE06's by our DFT code. These values leave out spin–orbit coupling, which narrows the ground state's gap by 0.14 eV.", "As the Fermi level rises through the gap, the defect's charge goes from 0 to −1. (0/−1) lies 0.76 eV above the valence-band top and 0.08 eV below the conduction-band bottom. No positive state was found to be stable in the gap.", "Counting from the valence-band top, the study from r²SCAN+rVV10's energies, in the same gap, has (0/−1) at 0.65 eV.", "At a charge of 0, with four unpaired electrons and 95% of the atoms' spin on one Fe, it has 1 P at 2.20 Å and 2 Bi at 2.71 Å, where Zn had 1 P at 2.25 Å and 2 Bi at 2.73 Å. At a charge of −1, with three unpaired electrons and 98% of the atoms' spin on one Fe, it has 1 P at 2.20 Å and 2 Bi at 2.76 Å, where Zn had 1 P at 2.25 Å and 2 Bi at 2.73 Å.", "The level (0/−1) lies so near the conduction-band bottom that the charge −1 may not be stable."]}, "run_times": {"this_property": ["Our DFT code, r²SCAN single point, 2 runs (10 atoms): 10 s (36 k-points) and 22 s (120 k-points) on 4 vCPUs (AMD EPYC).", "Our DFT code, r²SCAN single point with band energies (10 atoms, 72 k-points, bands at 134 k-points): 13 s on 16 vCPUs (AMD EPYC).", "Our DFT code, r²SCAN single point with band energies, 2 runs (10 atoms, 72 k-points): 16 s (bands at 16 k-points) and 16 s (bands at 15 k-points) on 4 vCPUs (AMD EPYC).", "Our DFT code, HSE06 single point with band energies (10 atoms, 50 k-points, bands at 1 k-point): 1.7 min on 16 vCPUs (AMD EPYC).", "Our DFT code, r²SCAN single point with band energies (10 atoms, 72 k-points, bands at 4 k-points): 19 s on 4 vCPUs (Intel Xeon).", "Our DFT code, r²SCAN DFPT Γ-point phonons, permittivity and Born charges with their ground state (10 atoms, 120 k-points, further k-points of its own for the field's response): 1.9 min on 16 vCPUs (AMD EPYC).", "pydefect, finite-size charge corrections, 25 runs: 2 to 3 s each on 4 vCPUs, summing to 54 s.", "Its runs, timed or not, include those on the perfect crystal, and the semilocal search for the defect's structures."]}}